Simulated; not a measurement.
{"title": "A matched pair for the selective deposition of Ru: Ru(EtCp)₂, with EtOH as the inhibitor, on W(110) and on SiOCH", "precursor": "Ru(EtCp)₂ [bis(ethylcyclopentadienyl)ruthenium]", "inhibitor": "EtOH [ethanol]", "co-reactant": "H₂ [hydrogen]", "series": ["Selective deposition: Ru(EtCp)₂ [bis(ethylcyclopentadienyl)ruthenium], after EtOH [ethanol], on two surfaces. The first is each member in turn, and the second is methylated amorphous SiO₂ (a model of SiOCH), with 2.8 Si–CH₃ and 1.4 OH per nm²", "Selective deposition: Ru(EtCp)₂ [bis(ethylcyclopentadienyl)ruthenium], after each inhibitor, on two surfaces. The first is bare W(110), and the second is methylated amorphous SiO₂ (a model of SiOCH), with 2.8 Si–CH₃ and 1.4 OH per nm²"], "method": "Plane-wave PAW DFT, on periodic slabs. Learned potentials quenched any glass and proposed the poses and paths, and r²SCAN+rVV10 refined the lowest, so it gives the structures, bond lengths and charges. The other functionals' energies are single points on those structures, with hybrids only where the slab has a gap. A lower pose or path may exist, and only a few sorts of first reaction were searched. On a layer those were up to three sorts at what is left of the surface, and one attack on the inhibitor.", "known_errors": "Such calculations failed our test of whether they predict a measured selectivity. A kinetic rule, which we fixed beforehand, turned their energies into a call of growth on one surface, on the other, or with no selectivity. It was right for 22 of 50 published cases (44%), where always saying “no selectivity” is right for 25. Of the 25 selective cases it got 6 and had 3 backwards, and it called 9 of the other 25 selective. Where all the functionals agreed it was right for 19 of 38. On 24 further cases it got 11, as does that same guess. This tests the slabs, the energies and that rule together, and says nothing of any one energy's accuracy. The simpler comparisons of rates that are given here weren't tested themselves, and neither they nor the methods' agreement should be read as a forecast of whether or where a film grows. Each surface is one small, ideal patch, which is taken to stay as it is. A rate is that of the most reactive site that was found, however scarce, so a face with few such sites can seem as reactive as one with many. Steps, grain boundaries, dirt, later reactions, the precursor's decomposition in the gas and the growth of nuclei are left out, so a ratio of first steps' rates isn't a film's selectivity. This method's transition states missed our check against measurements: r²SCAN+rVV10 put 18 of 19, mostly of small molecules on silicon and metals, lower against the gas than experiments do, and was off by 0.38 eV on average (76% of their mean size, or 3.7 decades in a rate at 250 °C), and rev-vdW-DF2 by 0.30 eV (59%). A second check judged r²SCAN+rVV10's mean errors by pass marks that we fixed beforehand. Its measurements are mostly of small molecules, and its desorptions mostly of weakly bound ones, near 200 K. The 55 free-energy barriers to desorption from metals were 22% off, mostly too high, which passes, but is no better than guessing one value for all (rev-vdW-DF2 was 30% off, mostly too low, and misses). Without Au and Ag r²SCAN+rVV10's error is 32%, which would miss. The 31 on bare oxides and graphite were 18% off, which passes (rev-vdW-DF2 was 29% off, and misses). The 20 prefactors of desorption were 1.5 decades off, mostly too high, which only just passes, but is no better than guessing one value for all. The 16 free-energy barriers to a first reaction on metals were 26% off, mostly too low, which misses (rev-vdW-DF2 was 26% off, mostly too low, and misses). The 14 free-energy barriers to a layer's decomposition on metals were 51% off, mostly too high, which misses, and is no better than guessing one value for all (rev-vdW-DF2 was 50% off, and misses). The worst was four times too high, in a perfect layer that left its fragments no free site, and 3 more layers gave no value. The 10 chances that a precursor reacts at a collision were 4.2 decades off, too high in 8, which misses, and is no better than guessing one value for all (rev-vdW-DF2 was 4.0 decades off, too high in 8, and misses). About half of those references are our estimates from the dose that saturates a face, whereas the calculation is for its best site. The 12 chances that H₂ or CH₄ reacts at a collision with a metal were 1.6 decades off, too high in 12, which passes (rev-vdW-DF2 was 1.0 decades off, too high in 10, and passes). The 43 full layers' densities were 27% off, which misses. On metals the outcome was right for 42 of 43 molecules that react on heating, and 18 of 27 that leave whole, which misses. Another 5 of its slowest cases hadn't ended. No rate was checked for a precursor of Mo, Ru or Hf, on a native oxide, or for any precursor on a layer. The SiOCH slab may not be in its lowest form. ", "definitions": "Energies are electronic ones, in eV, with no zero-point term. A binding energy, a top and a reaction energy count from the surface and the molecule apart, and are negative where they lie lower. A reaction's top is its highest saddle, or what stands in for one, and its products may lie higher still. Its barrier is that top above the whole molecule's bound state, as it's given. No barrier was searched between that state and the gas or a path's start, so the desorption barrier is taken as the binding's size. A reaction's values are those of the site where its path was followed, and its product may lie lower at another. A table of the fastest reaction's rates takes each method's own fastest at each temperature. But on a layer each reaction's way in from the gas was followed too, and gives the top where it's the harder step. A layer's loss counts from the intact layer, with any co-reactant apart. It's that of one of the better-held molecules, so a weaker one may go sooner, and the last ones later. A method that has no value for it is given r²SCAN+rVV10's in the fates. Those and the uptakes are a freshly dosed layer's, before any co-reactant. A star marks what is bound to the surface, and ·H a molecule or ligand that has taken up a hydrogen.", "rates": {"about": "Rates are by transition-state theory, from each named method's energies on r²SCAN+rVV10's structures, with a value for each temperature. The spread is the range of the methods' logarithms. rev-vdW-DF2 and optB88-vdW are close kin, so their agreement shows little. Gases are ideal, with their translation, rigid rotation, symmetry number and spin. Calculated vibrations are r²SCAN+rVV10's harmonic ones, of the whole molecule and of the surface's light atoms that it engages. A small imaginary one counts as real, and any under 50 cm⁻¹ is raised to that. Estimated vibrations come from a rule of ours, which turns a gas's rigid motions into soft vibrations and is fitted to calculated ones, so their prefactors are only typical ones. On 919 calculated states, most of them outside that fit, it misses the free energy's thermal part by 12% on average (about 13-fold in a rate at 280 °C), and by far more with bulky ligands, so it's shifted to match a like calculated state where there is one. For a bulky precursor that is bonded or reacting on an insulator's layer, that shift instead comes from fits of ours to how tightly its structure is held, made on about 4,000 calculated states. With each face left out in turn, they miss those states' thermal part by 5% on average (about threefold in a rate at 250 °C). They're less sure in the most crowded states, and at a top that is no saddle. On a conductor's layer the same fits are used, and are less sure, since they were made on insulators. They're corrected there by half of their mean miss on the clean face, for that precursor or else for others. Every site is taken to cover 0.2 nm², to match the calculated one, to ignore its neighbours and to trap each molecule that strikes it while it's empty. Desorption follows from that by detailed balance. “At once” marks a constant over kT/h, about 10¹³ s⁻¹, where this theory fails and no spread is given. A reaction's rate is how fast an unreacted site is converted for good, if that were its only reaction. A product can fall back until its by-product leaves, or until a further step uses it up, which is assumed to take a second. Only the time that a site spends unreacted is counted, so a rate can exceed that step's. A layer's group that leaves as a molecule counts as lost only once it's in the gas. An H atom that splits off an arriving molecule on a metal is assumed not to return. The rate includes the wait for a molecule, so it can't exceed the collisions, and methods that all reach that limit may still differ on the barrier. Tunnelling, other conformers and a weakly bound molecule's free gliding are left out, so the spread isn't the whole error. These are single steps on an ideal face, and not rates of growth.", "celsius": [150, 250, 350], "pressures_Pa": {"precursor": 10, "inhibitor": 100, "co-reactant": 100}}, "surfaces": {"W(110)": {"is": "bare W(110)", "work_function_eV": {"r²SCAN+rVV10": 4.99}}, "SiOCH": {"is": "methylated amorphous SiO₂ (a model of SiOCH), with 2.8 Si–CH₃ and 1.4 OH per nm²", "note": "This is one patch of 1.5 nm² of one glass, whose sites differ from each other and from other patches'. It has strained small rings, and hollows about 5 Å deep. Its methyls are all on top, where a real low-k film also has them inside, and often pores.", "slab's_band_edges_from_the_vacuum_eV": {"r²SCAN+rVV10": {"highest_filled": -7.73, "lowest_empty": -1.43}, "HSE06-D3(BJ)": {"highest_filled": -8.57, "lowest_empty": -1.24}}}}, "precursor_on_the_clean_surfaces": {"W(110)": {"cell": "1.13 nm², 64 atoms before the gas, 3×3 k-points and 510 eV", "doubts": ["Some of these results are doubtful; see the notes after them."], "whole_molecule": {"held_by": "4 bonds between its Ru and the face's W and 10 bonds between its C and the face's W", "shortest_distances_Å": {"its Ru to the face's W": 2.47, "its C to the face's W": 2.15}, "its_most_stretched_bond": "Ru–C, by 53%", "bader_charge_of_the_bound_molecule_e": -2.19, "binding_energy_eV": {"r²SCAN+rVV10": -4.36, "rev-vdW-DF2": -3.82, "optB88-vdW": -3.54, "spread": "0.82 eV (19%)"}, "vibrations": "calculated"}, "fastest_reaction_by_r²SCAN+rVV10_at_250_C": {"equation": "Ru(EtCp)₂ → C₁₄H₁₇Ru* + H*, by C–H scission", "doubts": ["Some of these results are doubtful; see the notes after them."], "sort": "scission of one of its C–H bonds", "lengths_at_its_top_Å": {"C–H, parting": 1.49}, "bader_charge_of_the_gas's_atoms_at_its_end_e": -2.66, "vibrations": "calculated", "log10_prefactor_per_second_at_250_C": 13.3, "notes_on_the_results": {"doubts": ["On its path the molecule comes near its periodic image, so the values include that contact."]}}, "log10_rate_of_the_fastest_reaction_per_site_per_second": {"r²SCAN+rVV10": [4.2, 4.1, 4.1], "rev-vdW-DF2": [4.2, 4.1, 4.1], "optB88-vdW": [4.2, 4.1, 4.1], "spread": [0.0, 0.0, 0.0]}, "other_reactions": [{"equation": "Ru(EtCp)₂ → Ru(EtCp)* + EtCp*", "doubts": ["Some of these results are doubtful; see the notes after them."], "notes_on_the_results": {"doubts": ["At 250 °C its product mostly falls back.", "One of its bonds parts where no saddle was located, so its saddle is that of another stage.", "On its path the molecule comes near its periodic image, so the values include that contact."]}}], "notes_on_the_results": {"doubts": ["The bound molecule comes within 2.7 Å of its periodic image, so its energy includes that contact.", "The bound molecule has a bond far longer than in the gas (Ru–C, by 53%), so it's only loosely called whole. Its binding, and the barriers that count from it, are those of a molecule that has already opened or partly come apart."]}}, "SiOCH": {"cell": "1.45 nm², 109 atoms before the gas, 1×1 k-points and 540 eV", "whole_molecule": {"held_by": "no bond or hydrogen bond, going by distances", "shortest_distances_Å": {"its C to the face's H": 2.1}, "bader_charge_of_the_bound_molecule_e": 0.03, "binding_energy_eV": {"r²SCAN+rVV10": -0.84, "rev-vdW-DF2": -0.77, "optB88-vdW": -1.1, "HSE06-D3(BJ)": -0.97, "ωB97M-V": -0.9, "spread": "0.33 eV (39%)"}, "vibrations": "calculated", "desorption": {"log10_prefactor_per_second_at_250_C": 17.3, "log10_rate_constant_per_second": {"r²SCAN+rVV10": [8.6, 10.3, 11.4], "rev-vdW-DF2": [9.3, 10.9, 11.9], "optB88-vdW": [5.5, 7.8, 9.3], "HSE06-D3(BJ)": [7.0, 9.0, 10.3], "ωB97M-V": [7.8, 9.6, 10.8], "spread": [3.8, 3.1, 2.6]}}}, "fastest_reaction_by_r²SCAN+rVV10_at_250_C": {"equation": "O–H* + Ru(EtCp)₂ → O–Ru(EtCp)* + EtCpH", "doubts": ["Some of these results are doubtful; see the notes after them."], "sort": "exchange of its EtCp with the face's O–H", "lengths_at_its_top_Å": {"O–H, parting": 1.24, "H–C, forming": 1.35, "Ru–O, forming": 2.17}, "reaction_energy_with_the_by_product_in_the_gas_eV": {"r²SCAN+rVV10": 1.98, "rev-vdW-DF2": 1.89, "optB88-vdW": 1.57, "HSE06-D3(BJ)": 1.96, "ωB97M-V": 2.02, "spread": "0.45 eV (23%)"}, "desorption_barrier_of_the_by_product_eV": {"r²SCAN+rVV10": 1.73, "rev-vdW-DF2": 1.62, "optB88-vdW": 1.71, "HSE06-D3(BJ)": 1.57, "ωB97M-V": 1.57, "spread": "0.16 eV (9%)"}, "vibrations": "calculated", "log10_prefactor_per_second_at_250_C": 12.2, "notes_on_the_results": {"doubts": ["A stretch of its way has no located saddle, and a higher one may lie there."]}}, "log10_rate_of_the_fastest_reaction_per_site_per_second": {"r²SCAN+rVV10": [-18.6, -14.5, -11.5], "rev-vdW-DF2": [-17.8, -13.6, -10.9], "optB88-vdW": [-13.9, -10.6, -8.3], "HSE06-D3(BJ)": [-18.7, -14.3, -11.4], "ωB97M-V": [-19.5, -15.1, -12.5], "spread": [5.6, 4.5, 4.2]}}}, "inhibitor_on_the_clean_surfaces": {"W(110)": {"cell": "1.13 nm², 64 atoms before the gas, 3×3 k-points and 540 eV", "whole_molecule": {"held_by": "1 bond between its O and the face's W", "shortest_distances_Å": {"its O to the face's W": 2.19}, "bader_charge_of_the_bound_molecule_e": 0.0, "binding_energy_eV": {"r²SCAN+rVV10": -1.14, "rev-vdW-DF2": -0.96, "optB88-vdW": -1.0, "spread": "0.18 eV (16%)"}, "vibrations": "calculated", "desorption": {"log10_prefactor_per_second_at_250_C": 16.3, "log10_rate_constant_per_second": {"r²SCAN+rVV10": [4.0, 6.3, 7.9], "rev-vdW-DF2": [6.1, 8.0, 9.4], "optB88-vdW": [5.6, 7.7, 9.1], "spread": [2.1, 1.7, 1.5]}}}, "fastest_reaction_by_r²SCAN+rVV10_at_250_C": {"equation": "EtOH → OEt* + H*, by O–H scission", "sort": "scission of its O–H bond", "lengths_at_its_top_Å": {"O–H, parting": 1.18}, "bader_charge_of_the_gas's_atoms_at_its_end_e": -1.14, "barrier_eV": {"r²SCAN+rVV10": 0.31, "rev-vdW-DF2": 0.32, "optB88-vdW": 0.37, "spread": "0.06 eV (19%)"}, "top_eV": {"r²SCAN+rVV10": -0.83, "rev-vdW-DF2": -0.65, "optB88-vdW": -0.63, "spread": "0.20 eV (24%)"}, "vibrations": "calculated", "log10_prefactor_per_second_at_250_C": 12.6}, "log10_rate_of_the_fastest_reaction_per_site_per_second": {"r²SCAN+rVV10": [5.6, 5.5, 5.5], "rev-vdW-DF2": [5.6, 5.5, 5.5], "optB88-vdW": [5.6, 5.5, 5.5], "spread": [0.0, 0.0, 0.0]}, "other_reactions": [{"equation": "EtOH → C₂H₅O* + H*, by C–H scission", "doubts": ["Some of these results are doubtful; see the notes after them."], "notes_on_the_results": {"doubts": ["Its reaction energy is that of a lower form of the product, to which no way was calculated."]}}]}, "SiOCH": {"cell": "1.45 nm², 109 atoms before the gas, 1×1 k-points and 540 eV", "whole_molecule": {"held_by": "1 hydrogen bond between its O and the face's H and 1 hydrogen bond between its H and the face's O", "shortest_distances_Å": {"its O to the face's H": 1.7, "its H to the face's O": 2.17}, "bader_charge_of_the_bound_molecule_e": 0.03, "binding_energy_eV": {"r²SCAN+rVV10": -0.77, "rev-vdW-DF2": -0.73, "optB88-vdW": -0.86, "HSE06-D3(BJ)": -0.78, "ωB97M-V": -0.77, "spread": "0.13 eV (17%)"}, "vibrations": "calculated", "desorption": {"log10_prefactor_per_second_at_250_C": 16.5, "log10_rate_constant_per_second": {"r²SCAN+rVV10": [8.6, 10.2, 11.2], "rev-vdW-DF2": [9.2, 10.6, 11.5], "optB88-vdW": [7.6, 9.3, 10.4], "HSE06-D3(BJ)": [8.6, 10.1, 11.1], "ωB97M-V": [8.6, 10.2, 11.2], "spread": [1.6, 1.3, 1.1]}}}, "fastest_reaction_by_r²SCAN+rVV10_at_250_C": {"equation": "OH* + EtOH → OEt* + H₂O", "sort": "condensation of its O–H with the face's O–H group", "lengths_at_its_top_Å": {"O–H, parting": 1.13, "Si–O, parting": 1.86, "H–O, forming": 1.32, "Si–O, forming": 1.79}, "barrier_eV": {"r²SCAN+rVV10": 1.24, "rev-vdW-DF2": 1.22, "optB88-vdW": 1.27, "HSE06-D3(BJ)": 1.33, "ωB97M-V": 1.32, "spread": "0.11 eV (9%)"}, "top_eV": {"r²SCAN+rVV10": 0.47, "rev-vdW-DF2": 0.49, "optB88-vdW": 0.41, "HSE06-D3(BJ)": 0.55, "ωB97M-V": 0.55, "spread": "0.14 eV (30%)"}, "reaction_energy_with_the_by_product_in_the_gas_eV": {"r²SCAN+rVV10": -0.18, "rev-vdW-DF2": -0.18, "optB88-vdW": -0.26, "HSE06-D3(BJ)": -0.2, "ωB97M-V": -0.22, "spread": "0.08 eV (44%)"}, "desorption_barrier_of_the_by_product_eV": {"r²SCAN+rVV10": 0.34, "rev-vdW-DF2": 0.3, "optB88-vdW": 0.35, "HSE06-D3(BJ)": 0.31, "ωB97M-V": 0.31, "spread": "0.05 eV (15%)"}, "vibrations": "calculated and estimated", "log10_prefactor_per_second_at_250_C": 11.6}, "log10_rate_of_the_fastest_reaction_per_site_per_second": {"r²SCAN+rVV10": [-2.8, -4.2, -3.4], "rev-vdW-DF2": [-5.5, -4.4, -3.6], "optB88-vdW": [-3.4, -3.6, -2.9], "HSE06-D3(BJ)": [-3.0, -4.7, -4.0], "ωB97M-V": [-2.8, -4.5, -4.0], "spread": [2.7, 1.1, 1.1]}, "other_reactions": [{"equation": "EtOH → OEt* + H*, by O–H scission, opening one of the face's Si–O bonds", "notes_on_the_results": {"doubts": ["At 250 °C its product mostly falls back."]}}]}}, "inhibitor_layers": {"W(110)": {"form": "a layer of C₂H₅O from EtOH, held by O–W bonds (EtOH → C₂H₅O* + ½ H₂)", "molecules_in_the_cell": 10, "molecules_per_nm2": 6.7, "height_Å": 4.8, "bonds_to_the_face": {"O–W": {"for_each_molecule": 2.0, "mean_Å": 2.15}}, "share_of_the_face_hidden_from_above": 0.98, "widest_opening_from_above_Å": 0.6, "widest_opening_with_one_missing_Å": 1.3, "energy_of_adding_the_first_eV": {"r²SCAN+rVV10": -1.84, "rev-vdW-DF2": -1.68, "optB88-vdW": -1.75, "spread": "0.16 eV (9%)"}, "loss_by_heat": {"equation": "C₂H₅O* → C₂H₅* + O*", "doubts": ["Some of these results are doubtful; see the notes after them."], "top_eV": {"r²SCAN+rVV10": 0.79, "rev-vdW-DF2": 0.81, "optB88-vdW": 0.82, "spread": "0.03 eV (4%)"}, "reaction_energy_eV": {"r²SCAN+rVV10": -1.39, "rev-vdW-DF2": -1.13, "optB88-vdW": -1.13, "spread": "0.26 eV (19%)"}, "vibrations": "calculated and estimated", "log10_rate_of_crossing_its_top_per_molecule_per_second": {"r²SCAN+rVV10": [4.7, 6.3, 7.5], "rev-vdW-DF2": [4.4, 6.1, 7.3], "optB88-vdW": [4.2, 6.0, 7.2], "spread": [0.5, 0.3, 0.3]}, "notes_on_the_results": {"doubts": ["In C₂H₅O* → C₂H₅* + O* nothing was followed to the gas. Its products lie where the path ended, which may be far above their lowest places. So the molecule may decompose nearly as fast as it crosses that top.", "A path with a saddle 0.19 eV lower was passed over, for its poorer product or its other stages.", "The layer is crowded, in that its weakest molecule gains 1.1 eV less than a lone one in r²SCAN+rVV10. Any one molecule's loss can relieve that, so a fast loss may only thin the layer."]}}, "loss_by_H₂": {"equation": "C₂H₅O* + H₂ → EtOH + H*", "doubts": ["Some of these results are doubtful; see the notes after them."], "top_eV": {"r²SCAN+rVV10": 0.42, "rev-vdW-DF2": 0.43, "optB88-vdW": 0.49, "spread": "0.07 eV (17%)"}, "reaction_energy_with_the_by_product_in_the_gas_eV": {"r²SCAN+rVV10": 0.49, "rev-vdW-DF2": 0.5, "optB88-vdW": 0.67, "spread": "0.18 eV (37%)"}, "the_same_with_the_product_settled_to_a_lower_form_which_the_rates_do_not_use_eV": {"r²SCAN+rVV10": 0.35, "rev-vdW-DF2": 0.37, "optB88-vdW": 0.55, "spread": "0.20 eV (57%)"}, "vibrations": "calculated", "log10_rate_per_molecule_per_second": {"r²SCAN+rVV10": [-7.4, -3.5, -0.8], "rev-vdW-DF2": [-5.8, -2.1, 0.2], "optB88-vdW": [-6.4, -2.6, -0.3], "spread": [1.6, 1.4, 1.0]}, "notes_on_the_results": {"doubts": ["Its path passes through a minimum at -1.42 eV in r²SCAN+rVV10, and its rate includes the wait there, with another state's vibrations standing in for that minimum's.", "Its saddle is very loose, or another motion's.", "This is of H₂'s binding. No bound state of the whole molecule was found.", "The layer is crowded, in that its weakest molecule gains 1.1 eV less than a lone one in r²SCAN+rVV10. Any one molecule's loss can relieve that, so a fast loss may only thin the layer."]}}}, "SiOCH": {"doubts": ["Some of these results are doubtful; see the notes after them."], "height_Å": 2.4, "bonds_to_the_face": {"O–Si": {"for_each_molecule": 1.0, "mean_Å": 1.63}}, "hydrogen_bonds": {"the face's O–H to its O": {"for_each_molecule": 0.4, "mean_Å": 1.77}}, "share_of_the_face_hidden_from_above": 0.6, "widest_opening_from_above_Å": 4.0, "widest_opening_with_one_missing_Å": 4.1, "face's_protons_left_in_the_cell": {"O–H": 7}, "energy_of_adding_the_first_eV": {"r²SCAN+rVV10": -1.29, "rev-vdW-DF2": -1.25, "optB88-vdW": -1.39, "HSE06-D3(BJ)": -1.29, "ωB97M-V": -1.29, "spread": "0.14 eV (11%)"}, "notes_on_the_results": {"doubts": ["By r²SCAN+rVV10 this form wouldn't be taken up in 100 s at 100 Pa and then stay for a second, between 100 and 300 °C, so the layer may not form.", "Its first molecule's energy is -1.29 eV in r²SCAN+rVV10, where the separate calculation of its reactions on the clean face gave -0.85, at another site or in another pose or cell."]}}}, "precursor_on_a_full_layer": {"W(110)": {"note": "These take the layer as given, though r²SCAN+rVV10 doesn't show it to stay at 150 or 250 or 350 °C.", "cell": "1.48 nm², with 164 atoms in the slab and its layer, 2×2 k-points and a cutoff of 540 eV", "whole_molecule": {"held_by": "no bond or hydrogen bond, going by distances", "shortest_distances_Å": {"its C to an inhibitor's H": 2.58}, "height_of_its_Ru_above_the_undisturbed_layer's_highest_heavy_atom_Å": 3.8, "bader_charge_of_the_bound_molecule_e": 0.0, "binding_energy_eV": {"r²SCAN+rVV10": -0.65, "rev-vdW-DF2": -0.57, "optB88-vdW": -0.83, "spread": "0.26 eV (40%)"}, "vibrations": "estimated", "desorption": {"log10_prefactor_per_second_at_250_C": 18.2, "log10_rate_constant_per_second": {"r²SCAN+rVV10": [11.8, 13.0, "at once"], "rev-vdW-DF2": [12.7, "at once", "at once"], "optB88-vdW": [9.7, 11.3, 12.4], "spread": [3.0, null, null]}}}, "fastest_reaction_by_r²SCAN+rVV10_at_250_C": {"equation": "Ru(EtCp)₂ → C₁₄H₁₇Ru* + H*, by C–H scission", "doubts": ["Some of these results are doubtful; see the notes after them."], "sort": "scission of one of its C–H bonds", "lengths_at_its_top_Å": {"C–H, parting": 1.6}, "barrier_eV": {"r²SCAN+rVV10": 2.24, "rev-vdW-DF2": 2.35, "optB88-vdW": 2.37, "spread": "0.13 eV (6%)"}, "reaction_energy_eV": {"r²SCAN+rVV10": 1.18, "rev-vdW-DF2": 1.45, "optB88-vdW": 1.18, "spread": "0.27 eV (23%)"}, "vibrations": "estimated", "log10_prefactor_per_second_at_250_C": 12.5, "notes_on_the_results": {"doubts": ["By r²SCAN+rVV10 at 250 °C its H could return within a second, so its rate holds only if that H is carried off.", "Its saddle wasn't followed down to the reactants and the products."]}}, "log10_rate_of_the_fastest_reaction_per_site_per_second": {"r²SCAN+rVV10": [-18.8, -15.6, -13.4], "rev-vdW-DF2": [-21.0, -17.4, -14.8], "optB88-vdW": [-18.2, -15.1, -13.0], "spread": [2.8, 2.3, 1.8]}}, "SiOCH": "It wasn't calculated, since this layer isn't shown to stay at any of these temperatures, by any of the methods."}, "precursor_on_a_layer_with_one_molecule_missing": {"W(110)": {"note": "These take the layer as given, though r²SCAN+rVV10 doesn't show it to stay at 150 or 250 or 350 °C.", "cell": "1.48 nm², with 156 atoms in the slab and its layer, 2×2 k-points and a cutoff of 540 eV", "not_searched": ["The products of scission of its Ru–EtCp bond didn't keep their bonds as DFT relaxed them."], "whole_molecule": {"held_by": "no bond or hydrogen bond, going by distances", "shortest_distances_Å": {"its H to an inhibitor's C": 2.69}, "height_of_its_Ru_above_the_undisturbed_layer's_highest_heavy_atom_Å": 3.1, "bader_charge_of_the_bound_molecule_e": 0.01, "binding_energy_eV": {"r²SCAN+rVV10": -0.61, "rev-vdW-DF2": -0.5, "optB88-vdW": -0.75, "spread": "0.25 eV (41%)"}, "vibrations": "estimated", "desorption": {"log10_rate_constant_per_second": {"r²SCAN+rVV10": [12.3, "at once", "at once"], "rev-vdW-DF2": ["at once", "at once", "at once"], "optB88-vdW": [10.6, 12.1, 13.1]}}}, "fastest_reaction_by_r²SCAN+rVV10_at_250_C": {"equation": "Ru(EtCp)₂ → C₁₄H₁₇Ru* + H*, by C–H scission", "doubts": ["Some of these results are doubtful; see the notes after them."], "sort": "scission of one of its C–H bonds", "lengths_at_its_top_Å": {"C–H, parting": 1.57}, "barrier_eV": {"r²SCAN+rVV10": 1.54, "rev-vdW-DF2": 1.62, "optB88-vdW": 1.69, "spread": "0.15 eV (10%)"}, "top_eV": {"r²SCAN+rVV10": 0.93, "rev-vdW-DF2": 1.12, "optB88-vdW": 0.95, "spread": "0.19 eV (20%)"}, "reaction_energy_eV": {"r²SCAN+rVV10": 0.13, "rev-vdW-DF2": 0.49, "optB88-vdW": 0.28, "spread": "0.36 eV (277%)"}, "vibrations": "estimated", "log10_prefactor_per_second_at_250_C": 12.6, "notes_on_the_results": {"doubts": ["By r²SCAN+rVV10 at 250 °C its H could return within a second, so its rate holds only if that H is carried off.", "The search met a form of the layer that lies 0.21 eV below the one that it was given, and its energies count from that."]}}, "log10_rate_of_the_fastest_reaction_per_site_per_second": {"r²SCAN+rVV10": [-10.7, -9.1, -7.9], "rev-vdW-DF2": [-13.0, -10.9, -9.4], "optB88-vdW": [-11.0, -9.2, -8.0], "spread": [2.3, 1.8, 1.5]}, "notes_on_the_results": {"doubts": ["The search met a form of the layer that lies 0.21 eV below the one that it was given, and its energies count from that."]}}, "SiOCH": "It wasn't calculated, since this layer isn't shown to stay at any of these temperatures, by any of the methods."}, "comparison": {"about": "These are calculated steps on ideal slabs, and no forecast of whether or where a film grows, even where the methods agree. A rule that we built on such steps called 22 of 50 published cases of selective deposition rightly (44%), where always saying “no selectivity” gets 25. What follows comes from the same states as the rates above. The precursor's uptake is how often an empty site gains it for at least a second. Where the bound molecule stays that long, every collision is assumed to count, less any that a calculated saddle before that state turns back. Otherwise it's the collisions times the chance of its likeliest reaction that leaves its central atom there. It has a range where a product can fall back or carry that atom off, or where the whole molecule, if it ignored its neighbours, would fill most sites but leaves within a second, as the further step that uses that state up takes a second or no time. Where r²SCAN+rVV10 has a by-product leave within that second, its calculated exit is the further step, and gives no range. By our own criterion the inhibitor stays where a lone molecule takes the layer's form within 100 s at 100 Pa, and then can't return to the gas within a second. A form that loses an H to a metal, or an acidic one to a bare metallic nitride's N or a metal's adsorbed O (whose hop to the metal is assumed), stays instead unless it's over 0.2 eV uphill in free energy, with that H adsorbed or gone as H₂ at 0.1 Pa, and always where we lack the H's energy. The layer is then taken to be complete, unless heat removes one of its molecules, or takes one over the top of a scission on a metal (other than a β hydrogen's), within a second, which may only thin it, and the precursor then has no rate. Nor has it where a form that wouldn't last crosses such a top, or loses one of two fragments other than H, sooner than it returns to the gas. Otherwise, where no form stays the surface is taken to be clean, though a few molecules may still break there, and where only another form does, whose layer wasn't calculated, the precursor has no rate. A layer is full by our own cut-off on what a further molecule gains, and a missing molecule's site is as it was before the inhibitor came. Further bonds, cross-links and reactions of a molecule's leftover ligands are left out, and only a few sorts of loss were searched. A form that has given off a by-product is assumed not to return, though on a hydroxylated oxide it might, by taking a neighbouring OH's proton.", "the_inhibitor's_fate": {"W(110)": {"r²SCAN+rVV10": ["thins or decomposes", "thins or decomposes", "thins or decomposes"], "rev-vdW-DF2": ["thins or decomposes", "thins or decomposes", "thins or decomposes"], "optB88-vdW": ["thins or decomposes", "thins or decomposes", "thins or decomposes"]}, "SiOCH": {"r²SCAN+rVV10": ["has no known fate (its layer's energies and a lone molecule's disagree)", "has no known fate (its layer's energies and a lone molecule's disagree)", "doesn't stay"], "rev-vdW-DF2": ["doesn't stay by the paths that were found", "has no known fate (its layer's energies and a lone molecule's disagree)", "doesn't stay"], "optB88-vdW": ["has no known fate (its layer's energies and a lone molecule's disagree)", "has no known fate (its layer's energies and a lone molecule's disagree)", "doesn't stay"], "HSE06-D3(BJ)": ["has no known fate (its layer's energies and a lone molecule's disagree)", "has no known fate (its layer's energies and a lone molecule's disagree)", "doesn't stay"], "ωB97M-V": ["has no known fate (its layer's energies and a lone molecule's disagree)", "has no known fate (its layer's energies and a lone molecule's disagree)", "doesn't stay"]}}, "log10_of_the_precursor's_uptake_on_W(110)_over_that_on_SiOCH": {"without the inhibitor": {"r²SCAN+rVV10": ["18.8 to 22.8", 18.6, 15.6], "rev-vdW-DF2": ["19.1 to 22.0", 17.8, 15.0], "optB88-vdW": ["14.4 to 18.1", 14.7, 12.4], "spread": [4.7, 3.9, 3.2]}}, "at_250_C": {"the inhibitor": "By r²SCAN+rVV10, on W(110) the inhibitor thins or decomposes, and on SiOCH it has no known fate (its layer's energies and a lone molecule's disagree). On W(110) heat breaks up a better-held molecule of the layer in very roughly 10^-6 s (C₂H₅O* → C₂H₅* + O*, -1.4 eV), though its fragments may rejoin. What that leaves can differ from the calculated gap. On SiOCH the inhibitor would react in about 10^4.2 s, so a longer dose or a slightly lower barrier would leave some of it. ", "without the inhibitor": "By r²SCAN+rVV10, on W(110) the precursor binds by 4.4 eV and stays, and is assumed to be taken up at every collision, which is an upper limit, as any barrier on its way in is left out. On W(110) its bound state already has a bond far longer than in the gas, and so is partly reacted. On SiOCH the precursor is taken up by reacting (O–H* + Ru(EtCp)₂ → O–Ru(EtCp)* + EtCpH), at under 10^-10 s⁻¹. On SiOCH part of that reaction's way has no calculated top, so the rate may be too high. Its calculated uptake is at least tenfold faster on W(110) by all 3 methods."}}, "run_times": {"about": "Measured hours of all the calculations that this pair draws on, most of which other records share. A card is a GPU.", "programs": ["dft", "dft", "PET-MAD-S 1.6.0", "simple-dftd3 1.7"], "r²SCAN+rVV10": {"core_hours": 1667.19, "card_hours": 0.33}, "rev-vdW-DF2": {"core_hours": 184.74}, "optB88-vdW": {"core_hours": 172.68}, "HSE06-D3(BJ)": {"core_hours": 0.23, "card_hours": 0.09}, "ωB97M-V": {"core_hours": 0.48, "card_hours": 0.19}, "searches, and other runs": {"core_hours": 746.98, "card_hours": 0.25}}}